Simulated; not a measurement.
{"formula": "Li3AsO4", "space_group": "Pmn2_1", "property": "lattice thermal conductivity", "of": {"temperature_K": 300}, "method": {"name": "the phonons' Boltzmann equation with three-phonon, four-phonon and isotope scattering, and wave-like tunnelling between branches, on forces from r²SCAN", "program": "The DFT code, phono3py 4.13 and FourPhonon 1.3, with our own scripts for the force constants", "known_error": "In our test of r²SCAN near 300 K on 44 crystals that are bonded in three dimensions, it lay typically 13% above single crystals' measured values and 50% above polycrystals', and one in ten was off by a factor of 2."}, "notes": ["The conductivity is a mean over directions, for the perfect lattice as it is at 0 K, whether or not that survives to this temperature.", "The force constants were fitted to the forces in 86 randomly displaced supercells, with Born charges found by perturbation theory with r²SCAN.", "The strongest bonds set the cubic forces' share, which says little of a loosely held atom.", "The carriers' medians are weighted by the heat that each mode carries, and that of the free path needn't be the product of the other two. These medians follow whichever modes still carry the heat, so more scattering can raise them.", "Branches are counted from the lowest at each wavevector.", "The phonons' mesh has 441 wavevectors, and a listed mode's share of the heat is that of all its equivalent wavevectors together. The modes nearest Γ also stand for the longer waves that the mesh misses, so their shares, and those of the lowest frequencies, depend on the mesh.", "Tunnelling between branches is in the conductivity, and is left out of the shares of the heat and of the medians.", "The crystal is taken as perfectly ordered, and any mixing of its elements on one kind of site, as in a solid solution, would usually lower the conductivity, and greatly if their masses differ widely.", "An element's sites are numbered in the order in which the structure lists them.", "Wavevectors q are in the reciprocal axes of the conventional cell.", "The remaining notes are on the crystal's structure and ground state.", "The gap in r²SCAN is typically 20 to 30% too narrow, by our tests."], "values": {"conductivity_W_per_m_K": 16, "conductivity_by_axis_W_per_m_K": {"a": 16, "b": 12, "c": 19}, "isotopically_pure_conductivity_W_per_m_K": 16, "conductivity_in_100_nm_grains_W_per_m_K": 9.5, "conductivity_by_axis_within_one_100_nm_grain_W_per_m_K": {"a": 9.8, "b": 6.8, "c": 12}, "frequency_below_which_heat_is_carried_in_100_nm_grains_cm-1": {"50%": 107, "90%": 277}, "percent_of_heat_by_the_lowest_three_branches_in_100_nm_grains": 64, "lattice_thermal_diffusivity_mm2_per_s": 5.6, "isochoric_heat_capacity_MJ_per_m3_K": 2.78, "heat_carriers": {"median_free_path_nm": 48, "median_speed_km_per_s": 3.3, "median_lifetime_ps": 14, "percent_of_heat_capacity_that_carries_half_the_heat": 1.6}, "frequency_below_which_heat_is_carried_cm-1": {"50%": 84, "90%": 231}, "percent_of_heat_by_frequency_cm-1": {"0 to 50": 27, "50 to 100": 35, "100 to 150": 22, "150 to 200": 3, "200 to 250": 6, "250 to 300": 2, "300 to 350": 2, "over 350": 3}, "percent_of_heat_by_branch": {"1": 30, "2": 29, "3": 17, "4": 4, "5": 3, "6": 1, "7 to 48": 15}, "modes_that_carry_the_most_heat": [{"branch": 2, "at": "q = (0, 0, 1/9)", "equivalent_wavevectors": 2, "frequency_cm-1": 28, "speed_km_per_s": 3.6, "lifetime_ps": 180, "percent_of_heat": 3.0}, {"branch": 2, "at": "q = (0, 1/7, 0)", "equivalent_wavevectors": 2, "frequency_cm-1": 31, "speed_km_per_s": 3.4, "lifetime_ps": 130, "percent_of_heat": 2.4}, {"branch": 1, "at": "q = (0, 0, 1/9)", "equivalent_wavevectors": 2, "frequency_cm-1": 24, "speed_km_per_s": 3.2, "lifetime_ps": 170, "percent_of_heat": 2.2}, {"branch": 1, "at": "q = (0, 1/7, 1/9)", "equivalent_wavevectors": 4, "frequency_cm-1": 41, "speed_km_per_s": 3.5, "lifetime_ps": 67, "percent_of_heat": 2.0}, {"branch": 1, "at": "q = (1/7, 0, 1/9)", "equivalent_wavevectors": 4, "frequency_cm-1": 36, "speed_km_per_s": 3.5, "lifetime_ps": 65, "percent_of_heat": 1.8}, {"branch": 2, "at": "q = (1/7, 0, 0)", "equivalent_wavevectors": 2, "frequency_cm-1": 29, "speed_km_per_s": 3.7, "lifetime_ps": 100, "percent_of_heat": 1.8}, {"branch": 1, "at": "q = (1/7, 0, 0)", "equivalent_wavevectors": 2, "frequency_cm-1": 26, "speed_km_per_s": 3.5, "lifetime_ps": 110, "percent_of_heat": 1.8}, {"branch": 1, "at": "q = (0, 1/7, 0)", "equivalent_wavevectors": 2, "frequency_cm-1": 30, "speed_km_per_s": 3.4, "lifetime_ps": 95, "percent_of_heat": 1.7}], "heat_capacity_weighted_anharmonic_linewidth_percent_of_frequency": 1.1, "cubic_forces_at_classical_thermal_displacements_percent_of_harmonic": 18, "four_phonon_percent_of_heat_carrying_phonons_scattering": 5, "tunnelling_percent_of_conductivity": 2}, "structure": {"cell": {"a": 6.25, "b": 5.366, "c": 4.943}, "sites": [["Li", "2a", 0, 0.1655, 0], ["Li", "4b", 0.2478, 0.331, 0.4999], ["As", "2a", 0, 0.8296, 0.4924], ["O", "2a", 0, 0.1285, 0.602], ["O", "2a", 0, 0.8245, 0.1498], ["O", "4b", 0.2219, 0.6804, 0.6047]], "relaxed_in": "r²SCAN", "starting_structure": "a calculated one from the Materials Project"}, "ground_state": {"method": "r²SCAN", "program": "dft", "energy_above_hull_meV_per_atom": 0, "magnetic_order": "none"}, "notes_on_the_results": {"notes": ["The conductivity would be 5% higher without four-phonon scattering, and 1% lower in the relaxation-time approximation.", "Our own correction for the longest sound waves, which phono3py's mesh samples poorly, gives 13% of the conductivity.", "The grains' walls are taken to scatter every phonon. The conductivity in grains includes 0.37 W/(m K) of tunnelling, which was calculated again with the walls' scattering added to the modes' widths. The values by axis within one grain include tunnelling.", "By the fitted force constants, the lowest optical mode at Γ is 133 cm⁻¹, moving the atoms mostly along a, with 57% of its kinetic energy on As and 37% on O (35% on O3); and the lowest mode of the waves that double the cell, at q = (0, 1/2, 0), is 81 cm⁻¹, moving the atoms mostly along a, with 51% of its kinetic energy on As and 39% on O (22% on O3). A mode can be low because its atoms are heavy, so these shares needn't show which atom is held most loosely.", "A separate calculation of its harmonic spectrum, by frozen waves, found no imaginary mode at its own wavevectors."]}, "run_times": {"this_property": ["Drawing of randomly displaced supercells: 1 s on 4 vCPUs (AMD EPYC).", "r²SCAN single point, 56 runs: from 5 s (80 atoms, 4 k-points) to 11 s (80 atoms, 6 k-points) on 16 vCPUs (AMD EPYC), summing to 7.5 min.", "r²SCAN single point, 34 runs: from 10 s to 14 s (both of those: 48 atoms, 2×2×2 k-mesh) on 4 vCPUs (AMD EPYC), summing to 6.9 min.", "r²SCAN DFPT permittivity and Born charges with their ground state (16 atoms, 72 k-points, further k-points of its own for the field's response): 12 s on 16 vCPUs (AMD EPYC).", "phono3py and FourPhonon, phonon Boltzmann transport with three-phonon scattering and randomly sampled four-phonon processes, after a fit of force constants to given forces (16 atoms, 441 three-phonon q-points): 2.3 min on 16 vCPUs (AMD EPYC).", "Together these used 3.1 vCPU-hours."]}}